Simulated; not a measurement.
{"formula": "Ag2ZnGeS4", "space_group": "I-4", "property": "point defect", "of": {"defect": "S vacancy"}, "method": {"name": "HSE06 supercell at one k-point, with the atoms held where r²SCAN left them after a search in PBEsol, and corrected for its size", "program": "VASP 6.6.1, with our DFT code for the band gap and the permittivities, and pydefect 0.10.1 for the correction", "known_error": "Seven anion vacancies' levels were 0.5 eV from measured ones on average."}, "notes": ["Charges from +2 to 0 were calculated, in a supercell of 48 atoms whose images lie 10.5 Å apart. There, at one mean-value k-point, away from Γ, VASP relaxed seven defect structures with PBEsol, and then, with r²SCAN, the best at each charge that the defect held. A relaxation stops, often at its first step in the second functional, once it is predicted to gain under 4 meV more in the first or 8 meV in the second, and that gain is counted. One that runs out of steps may have up to 50 meV left. The size correction (after Kumagai and Oba) uses a static permittivity of 9.1 to 9.2 by axis.", "The remaining notes are on the crystal's structure and ground state.", "r²SCAN puts Cu's and Ag's filled d levels too high, so such a compound's gap is typically 0.6 to 1.1 eV too narrow, and can close."], "caution": "Some of these results are doubtful; see the notes after them.", "values": {"host_band_gap_eV": 2.16, "stable_charges": null, "transition_levels": [{"charges": "+2/0", "above_valence_band_eV": 0.66, "below_conduction_band_eV": 1.49}]}, "structure": {"cell": {"a": 5.743, "c": 10.414}, "sites": [["Ag", "2a", 0, 0, 0], ["Ag", "2c", 0, 0.5, 0.25], ["Zn", "2b", 0, 0, 0.5], ["Ge", "2d", 0, 0.5, 0.75], ["S", "8g", 0.2101, 0.2598, 0.6275]], "relaxed_in": "r²SCAN", "starting_structure": "a calculated one from the Materials Project"}, "ground_state": {"method": "r²SCAN", "program": "our DFT code", "energy_above_hull_meV_per_atom": 0, "magnetic_order": "none"}, "notes_on_the_results": {"notes": ["VASP then ran HSE06 on three of the defect's structures and on the perfect cell, with the atoms held. Those are the states that were stable in r²SCAN or might become so, and the hybrid hasn't tested any other charge. The valence-band top is the perfect cell's highest level, moved by r²SCAN's step from its k-point to the true top, and the gap of 2.2 eV is HSE06's by our DFT code.", "The study in r²SCAN has these doubts. A separate search, for the crystal's doping limits, found this defect lower, with a formation energy at the valence-band top of 3.38 eV at a charge of −1 and 5.54 eV at −2. So which charges are stable isn't settled, nor is any level or energy that this undercuts. The hybrid ran only on its structures, so a level beside a charge of −1 and −2 isn't settled here either.", "As the Fermi level rises through the gap, the defect's charge seems to go from +2 to 0. (+2/0) lies 0.66 eV above the valence-band top and 1.49 eV below the conduction-band bottom. It takes more than one electron at once, but there the charge +1 lies 0.04 eV higher, so near that a negative U isn't shown. No negative state was found to be stable in the gap.", "Counting from the valence-band top, the study from r²SCAN's energies, in the same gap, has (+2/+1) at 0.58 eV; (+1/0) at 0.65 eV.", "At a charge of +2, its nearest Ge (at first 2.23 Å away) moves about 0.85 Å outwards, its nearest Zn (at first 2.33 Å away) moves about 0.7 Å outwards, and its 2 nearest Ag (at first 2.54 to 2.57 Å away) move about 0.65 Å outwards. At a charge of 0, its nearest Ge (at first 2.23 Å away) moves about 0.5 Å inwards, its nearest Zn (at first 2.33 Å away) moves about 0.65 Å outwards, and its 2 nearest Ag (at first 2.54 to 2.57 Å away) move about 0.55 Å outwards.", "No run was made at a negative charge, since the search stops where PBEsol shows no level of the defect's own for more electrons, so such a state isn't ruled out."]}, "run_times": {"this_property": ["Our DFT code, r²SCAN single point (8 atoms, 4×4×4 k-mesh): 9 s on 4 vCPUs (Intel Xeon Platinum 8375C).", "Our DFT code, HSE06 single point with band energies (8 atoms, 5×5×5 k-mesh, bands at 2 k-points): 73 s on 16 vCPUs (AMD EPYC).", "Our DFT code, r²SCAN single point with band energies (8 atoms, 5×5×5 k-mesh, bands at 4 k-points): 8 s on 4 vCPUs (AMD EPYC).", "Our DFT code, r²SCAN DFPT Γ-point phonons, permittivity and Born charges with their ground state (8 atoms, 128 k-points, further k-points of its own for the field's response): 2.9 min on 4 vCPUs (Intel Xeon Platinum 8375C).", "pydefect, finite-size charge corrections, 8 runs: 2 to 4 s each on 4 vCPUs (AMD EPYC), summing to 18 s.", "Its runs, timed or not, include those on the perfect crystal, and the semilocal search for the defect's structures."]}}